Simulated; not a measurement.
{"formula": "Gd3TaO7", "space_group": "Cmcm", "property": "relaxed structure and formation energy", "method": {"name": "r²SCAN", "program": "dft", "known_error": "On oxides and halides in our tests, it missed measured formation enthalpies by 0.07 eV per atom and volumes by 1% on average. Its competing phases and elements may have used any of our builds. Put on one zero, their energies agreed within 0.13 meV per atom in nine of ten, but about one magnetic run in fifty ended in another state."}, "notes": ["A learned potential took the relaxation's first steps, and DFT finished it. No distortion of lower symmetry was looked for, except any that an order of spins or orbitals brings, so the crystal may be unstable against one.", "The values with spin–orbit coupling rest on a further run, with no atom moved and the spins started along c. All the others leave it out.", "The hull is built from a list of measured and predicted phases of these elements, in the same method. Most of those were relaxed by a learned potential and then loosely by DFT, which in a few left the potential's cell as it was.", "In our tests the cohesive energies of 22 transition metals missed by 0.4 eV per atom on average, and a compound carries its elements' errors in proportion.", "A label such as Gd1 counts that element's sites, in the structure's order.", "The formation energy is relative to ferromagnetic hcp Gd, bcc Ta and O₂ molecules.", "In a wide-gap oxide of Ti, V, Nb, Ta, Mo or W, the gap in r²SCAN is typically 0 to 15% below the measured edge of absorption, by our tests.", "r²SCAN can choose the wrong magnetic order, or give one to a crystal that really has none."], "caution": "Some of these results are doubtful; see the notes after them.", "values": {"formation_energy_eV_per_atom": -3.617, "energy_above_hull_meV_per_atom": 14, "cohesive_energy_eV_per_atom": 7.25, "band_gap_eV": 3.57, "gap_is_direct": false, "least_direct_gap_eV": 3.78, "density_g_per_cm3": 8.53, "volume_Å3_per_atom": 13.53, "magnetic_order": "ferrimagnetic", "kind_of_order_is_decided_in_this_method": false, "net_moment_μB_per_formula_unit": 7.0, "formation_energy_with_spin_orbit_eV_per_atom": -3.616, "band_gap_with_spin_orbit_eV": 3.54, "dimensions_of_bonding": 3, "is_polar": false, "nearest_neighbours_Å": {"Ta–O": 1.96, "Gd–O": 2.23}, "neighbours": {"Gd1": "8 O (4 at 2.36 and 4 at 2.67 Å) [GdO₈ cube]", "Gd2": "7 O at 2.23 to 2.64 Å [distorted GdO₇ pentagonal bipyramid]", "Ta": "6 O (2 at 1.96 and 4 at 1.98 Å) [TaO₆ octahedron, angles 86 to 94°]", "O1": "2 Ta at 1.96 Å (148° apart) and 2 Gd at 2.64 Å", "O2": "4 Gd (1 at 2.23, 1 at 2.27 and 2 at 2.36 Å)", "O3": "1 Ta at 1.98 Å and 3 Gd (1 at 2.35, 1 at 2.41 and 1 at 2.67 Å)"}, "shortest_distances_of_other_pairs_Å": {"Gd–Ta": 3.46, "Gd–Gd": 3.71, "Ta–Ta": 3.77}, "lowest_mixture_of_other_formulas": [{"formula": "GdTaO4", "space_group": "P2/c", "share_of_atoms": 0.545, "formation_energy_eV_per_atom": -3.512, "structure_is_from": "the Materials Project"}, {"formula": "Gd2O3", "space_group": "Ia-3", "share_of_atoms": 0.455, "formation_energy_eV_per_atom": -3.722, "structure_is_from": "the Materials Project"}], "energy_above_that_mixture_meV_per_atom": -10}, "structure": {"cell": {"a": 10.703, "b": 7.371, "c": 7.545}, "sites": [["Gd", "4a", 0, 0, 0], ["Gd", "8g", 0.2288, 0.2904, 0.25], ["Ta", "4b", 0, 0.5, 0], ["O", "4c", 0, 0.4255, 0.25], ["O", "8g", 0.1317, 0.0221, 0.25], ["O", "16h", 0.128, 0.3094, 0.5353]], "relaxed_in": "r²SCAN", "before_relaxation": {"source": "a calculated one from the Materials Project", "space_group": "Cmcm", "cell": {"a": 10.774, "b": 7.442, "c": 7.595}, "sites": [["Gd", "4a", 0, 0, 0], ["Gd", "8g", 0.2295, 0.2894, 0.25], ["Ta", "4b", 0, 0.5, 0], ["O", "4c", 0, 0.4237, 0.25], ["O", "8g", 0.1317, 0.0223, 0.25], ["O", "16h", 0.1284, 0.3096, 0.5361]]}}, "notes_on_the_results": {"notes": ["Through its 8 O, Gd1 shares edges with 10 Gd and 2 Ta. Through its 7 O, Gd2 shares edges with 6 Gd and 2 Ta, and corners with 3 Gd and 2 Ta. Through its 6 O, Ta shares edges with 6 Gd, and corners with 4 Gd and 2 Ta (Ta–O–Ta 148°).", "The crystal lies 14 meV per atom above another structure of this formula, one from the Materials Project in space group C222_1. That structure has a formation energy of −3.632 eV per atom and 13.8 Å³ per atom, and is listed with 22 atoms in its primitive cell. On its own mesh of k-points, that structure's gap is 4.0 eV in r²SCAN (a full calculation may find another magnetic order, and a gap that differs by about 1 eV).", "The magnetic order is undecided, since the lowest states are too close to rank with confidence.", "The gap depends on the order: in r²SCAN and on the same k-points, another state, with opposed spins and no net moment, has a gap that is 0.25 eV wider.", "The band gap runs from the top of the valence bands at the zone-boundary point k = (1, 0, 0) in the majority spin to the bottom of the conduction bands at Γ in the other. The least direct gap within one spin lies at the zone-boundary point k = (1, 0, 0). Here k is in the reciprocal axes of the conventional cell."]}, "run_times": {"relaxation_and_ground_state": ["The learned potential PET-OMat, first guess at the structure, which DFT may not use (22 atoms): 9 s on 4 vCPUs (AMD EPYC).", "r²SCAN single point, 15 runs (22 atoms, spin-polarised): from 21 s (36 k-points, light settings) to 1.9 min (128 k-points) on 4 vCPUs, summing to 9.8 min.", "r²SCAN single point, 7 runs (spin-polarised, light settings): from 10 s (22 atoms, 36 k-points) to 38 s (44 atoms, 24 k-points) on 16 vCPUs (AMD EPYC), summing to 2.5 min.", "r²SCAN relaxation (22 atoms, 36 k-points, spin-polarised, 6 steps): 53 s on 4 vCPUs (Intel Xeon 6975P-C).", "r²SCAN single point with band energies, 2 runs (22 atoms, spin-polarised): 13 s (3×3×3 k-mesh, bands at 13 k-points) and 29 s (128 k-points, bands at 53 k-points) on 16 vCPUs (AMD EPYC).", "r²SCAN single point with band energies (22 atoms, 128 k-points, bands at 8 k-points, spin-polarised): 55 s on 4 vCPUs (AMD EPYC).", "r²SCAN+SOC single point with band energies (22 atoms, 3×3×3 k-mesh, bands at 13 k-points): 12 s on one H100 GPU.", "Together these used 99 vCPU-minutes and 12 s of an H100."]}}